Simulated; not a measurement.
{"property": "capture of carriers at a defect's level", "host": "Hf₀.₅Zr₀.₅O₂ in hafnia's polar orthorhombic form, with Hf and Zr in alternate (001) planes", "formula": "HfZrO4", "space_group": "Pc", "defect": "N on a site of O", "symbol": "N_O", "level": "(+2/+1)", "method": "Every value is calculated by DFT, and not measured, in our plane-wave PAW DFT code. Each is under its method's name: the screened hybrid HSE06; DD-r²SCAN, which is r²SCAN with a share of 1/ε∞ = 0.205 of unscreened exact exchange; the middle-range hybrid HISS; or plain r²SCAN, whose gap is too narrow. The cell has 144 sites, on r²SCAN's lattice, with one mean-value k-point and smooth cutoffs centred on 510 eV (HSE06 and HISS) and 540 eV (DD-r²SCAN and r²SCAN). Each charge's start came from a search of many sites, shapes and spins in r²SCAN and HSE06, on an earlier build. HSE06 relaxed those starts. To find two states that a downhill path joins, one charge's structure is then given the other charge and relaxed. Each method relaxed both states at those spins, and followed each along the line through the minima, with closed shells kept unpolarised. Lower electronic states were searched for at both minima's structures, and not at the other points. The points take a looser SCF tolerance than the default, which moved a test's energy by under 0.2 meV. Where the carrier leaves its orbital on the defect, the difference of the two curves is extended as a straight line. Levels have Kumagai and Oba's correction (Phys. Rev. B 89, 195205), and count from that method's own band edges. The ions beyond the cell are added, as a second vibration that a point charge displaces, to the relaxation energies, Huang–Rhys factors, light, barriers and cross-sections. Cross-sections follow Alkauskas, Yan and Van de Walle (Phys. Rev. B 90, 075202), on each method's anharmonic curves. All take HSE06's electron–phonon coupling with the bands within 26 meV of the edge, uncorrected for the cell's charge, and a point charge's Sommerfeld factor at HSE06's harmonic mean mass. That analysis is by our own code. There is no spin–orbit coupling, dispersion term, vibrational entropy or narrowing of the gap by vibrations.", "lab_check": {"result": "This kind missed most of the marks that were set before it was compared with measurements. Only its levels passed. The figures are HSE06's, mostly for Si, Ge and GaN, and no gate oxide or silicon nitride was checked.", "levels": "Passed in HSE06 and DD-r²SCAN, and missed in the other two. 55 of 57 were found, and missed by 0.13 eV on average (10% of the gap), and by up to 0.67. DD-r²SCAN's missed by 0.13, HISS's by 0.18 and r²SCAN's by 0.28. Differences within a host missed by 0.14 eV, which is 90% of their mean size, though those over 0.2 eV had the right sign in 93% of pairs. The only three in oxides (Ga₂O₃ and ZnO) were all about 0.4 eV too shallow (34 to 71% of their depth). HSE06's gaps of GaN and AlN are 8% too narrow, and the other hybrids' 5 to 16% too wide. Oxides' gaps may be further off.", "relaxation_energies": "Missed. 20 were too large by 0.17 eV on average (53% of the measured mean), as an offset and not a factor, and the other hybrids' were larger still. In GaN about 0.07 eV of that comes from how the measured ones are defined. Changes within a host were good to 28%, and those over 0.1 eV had the right sign in 96% of pairs. Ten phonon energies were 37% too low, largely as they leave out the ions beyond the cell.", "light": "Missed. All 16 energies were too low, by 0.45 eV on average (17%; DD-r²SCAN's missed by 12% and HISS's by 11%) and by up to 1.3 in ZnO, though changes over 0.2 eV within a host all had the right sign. Ten widths in GaN were within 11% on average, but their order was unreliable.", "cross_sections": "Missed badly. 30 of 44 got a value. The 16 that release under three times their relaxation energy were off by a median factor of 10, and by up to 10⁵. The other 14 were off by a median factor of about 6,000, and by up to 10¹⁰ or more, nearly all too low, as were all 7 at attractive centres.", "barriers": "Missed. The cross-sections' own had a value for only 11, which missed by 0.02 eV on average, or as much as their size. Of the 16 classical barriers on the curves, 8 were under 0.1 eV, and the rest were 0.12 to 2.3 eV. So a high barrier or a small cross-section here doesn't show that the real capture is slow."}, "known_error": "A random sample, of 69 levels of 25 defects, was repeated in HSE06 in a cell about twice as large, at one k-point. In gaps over 2 eV the levels moved by 0.3% of the gap on average, the relaxation energies by 1.5% of their mean and the barriers by 5% of theirs. In narrower gaps those were 1.3%, 7% and 27%, the last mostly in a few cases. Cross-sections typically moved under twofold, but at worst by over 10⁵ (in Ge). By the later, fuller set of those repeats, about one in nine distances between the minima, and one in seven Huang–Rhys factors, moved by 10% or more. Searching 26 crossings in all coordinates changed their barriers by about 20% of their mean, and lowered 5 by over 0.1 eV. In a small cell, VASP's HSE06 repeated 172 sums of the two relaxation energies to 0.3% of their mean in the wider gaps, and to 0.5% in the narrower. In one more it ended in another electronic state, and was 55% higher. A barrier that rests on an extended curve is rough. Searching 61 defects again, with three times the random moves, found a lower state at 7 of their 183 stable charges (4%).", "definitions": "Q is the mass-weighted distance along the straight line from the higher charge's minimum (x = 0) to the lower's (x = 1). A charge's relaxation energy is its energy at the other's structure above its own minimum. Its phonon energy is from the cell's curvature along Q about that minimum, and its Huang–Rhys factor counts the phonons in its relaxation. A barrier on the curves is the least classical energy at which the two states meet, with the carrier at its band's edge. Tunnelling or a crossing off the line can make a real activation energy far lower, and a repulsive centre's field adds to it. Marcus's is (released − λ)²/4λ, for the mean relaxation energy λ, where the two are within twofold. A capture is inverted if it releases more than the final charge's relaxation energy. Light's energies are vertical ones, between the level and that band's edge. They're given where they lie in the gap and both charges keep the carrier on the defect, and don't show that it glows. A width is at half height, for a Gaussian. It takes one vibration along the line for all those in the cell, and so is narrower than they would give wherever soft and stiff ones both take part. A cross-section is for direct capture by many phonons alone, into one final structure, and is the coefficient over √(3kT/m), with the density-of-states mass. It leaves out capture through excited or hydrogen-like states, other vibrations, Auger capture and light, so a real one can be far larger. The carrier is taken to be in its band, though many oxides trap holes by themselves. A host's atom between the sites, with an empty site beside it, has sometimes just swung aside by about 1 Å, with its bonds whole. A small v is a vacancy.", "notes_with_values_in_HSE06_unless_they_name_another_method": ["In this host HSE06 traps a hole with no defect, about 0.35 eV from its band's edge. So a defect binds one only by as much as its level is deeper than that."], "band_gap_eV": {"HSE06": 5.62, "DD-r²SCAN": 6.33, "HISS": 6.49, "r²SCAN": 4.47}, "level_above_valence_band_eV": {"HSE06": 1.62, "DD-r²SCAN": 2.0, "HISS": 2.19, "r²SCAN": 0.87}, "distance_between_the_minima_u½Å": {"HSE06": 2.95, "DD-r²SCAN": 2.96, "HISS": 2.97, "r²SCAN": 2.82}, "longest_move_of_an_atom_Å": {"HSE06": 0.24, "DD-r²SCAN": 0.25, "HISS": 0.24, "r²SCAN": 0.24}, "part_of_each_relaxation_energy_from_ions_beyond_the_cell_eV": 0.29, "states": [{"charge": 2, "net_spin_μB": 1, "structure_in_HSE06": "One N lies 0.52 Å from a 3-fold site of O, with 1 O at 1.35 Å, 2 Hf at 2.17 to 2.23 Å and 1 Zr at 2.65 Å. Of the host's other atoms, these have drawn apart: Hf–O from 2.14 to 3.14 Å.", "relaxation_energy_eV": {"HSE06": 1.35, "DD-r²SCAN": 1.4, "HISS": 1.47, "r²SCAN": 1.16}, "phonon_energy_meV": {"HSE06": 33, "DD-r²SCAN": 34, "HISS": 34, "r²SCAN": 33}, "Huang_Rhys_factor": {"HSE06": 36.0, "DD-r²SCAN": 37.0, "HISS": 38.0, "r²SCAN": 30.0}}, {"charge": 1, "net_spin_μB": 0, "structure_in_HSE06": "One N lies 0.39 Å from a 3-fold site of O, with 1 O at 1.50 Å, 2 Hf at 2.15 to 2.20 Å and 2 Zr at 2.27 to 2.90 Å. Of the host's other atoms, these have drawn apart: Hf–O from 2.14 to 3.13 Å.", "relaxation_energy_eV": {"HSE06": 1.4, "DD-r²SCAN": 1.44, "HISS": 1.5, "r²SCAN": 1.3}, "phonon_energy_meV": {"HSE06": 35, "DD-r²SCAN": 35, "HISS": 36, "r²SCAN": 34}, "Huang_Rhys_factor": {"HSE06": 35.0, "DD-r²SCAN": 36.0, "HISS": 37.0, "r²SCAN": 33.0}}], "electron_capture": {"reaction": "N_O(+2) + e⁻ → N_O(+1)", "centre": "attractive", "energy_released_eV": {"HSE06": 4.0, "DD-r²SCAN": 4.33, "HISS": 4.3, "r²SCAN": 3.6}, "Marcus's_barrier_eV": {"HSE06": 1.25, "DD-r²SCAN": 1.49, "HISS": 1.33, "r²SCAN": 1.15}, "emitted_light_eV": {"HSE06": 2.6, "DD-r²SCAN": 2.89, "HISS": 2.8, "r²SCAN": 2.3}, "its_width_at_0_K_eV": {"HSE06": 0.56, "DD-r²SCAN": 0.57, "HISS": 0.59, "r²SCAN": 0.55}, "absorbed_light_that_frees_the_carrier_eV": {"HSE06": 5.35, "DD-r²SCAN": 5.73, "HISS": 5.78}, "doubts_on_the_cross_section": "An attractive centre often captures much faster through its hydrogen-like states.", "direct_multiphonon_cross_section_at_300_K_cm²": {"HSE06": "under 1e-24", "DD-r²SCAN": "under 1e-24", "HISS": "under 1e-24", "r²SCAN": 2.4e-24}, "in_HSE06": {"coupling_eV_per_u½Å": 0.021, "coupling_taken_at": "N_O(+1)", "Sommerfeld_factor_at_300_K": 18.0}}, "hole_capture": {"reaction": "N_O(+1) + h⁺ → N_O(+2)", "centre": "repulsive", "energy_released_eV": {"HSE06": 1.62, "DD-r²SCAN": 2.0, "HISS": 2.19, "r²SCAN": 0.87}, "barrier_rests_on_an_extended_curve_in": "HSE06", "barrier_on_the_curves_eV": {"HSE06": 0.02, "DD-r²SCAN": 0.08, "r²SCAN": 0.02}, "Marcus's_barrier_eV": {"HSE06": 0.01, "DD-r²SCAN": 0.06, "HISS": 0.08, "r²SCAN": 0.03}, "emitted_light_eV": {"HSE06": 0.27, "DD-r²SCAN": 0.6, "HISS": 0.72}, "absorbed_light_that_frees_the_carrier_eV": {"HSE06": 3.02, "DD-r²SCAN": 3.44, "HISS": 3.69, "r²SCAN": 2.16}, "doubts_on_the_cross_section": "The coupling along the line is very weak, as it is where symmetry forbids it, so other vibrations, or a band just past the edge, may carry the capture.", "direct_multiphonon_cross_section_at_300_K_cm²": {"HSE06": 1.7e-18, "DD-r²SCAN": 3.1e-19, "HISS": 1.7e-19, "r²SCAN": 1.1e-18}, "its_range_among_the_hybrids_in_decades": 1.0, "in_HSE06": {"coupling_eV_per_u½Å": 0.0024, "coupling_taken_at": "N_O(+2)", "Sommerfeld_factor_at_300_K": 0.016, "coefficient_at_300_K_cm³_per_s": 1.2e-11, "cross_section_cm²": {"150 K": 4.9e-19, "450 K": 2.8e-18}, "its_activation_energy_near_300_K_eV": 0.04}}, "agreement_between_methods": {"the_level_lies": {"in the gap's lower half": "HSE06, DD-r²SCAN, HISS and r²SCAN"}, "the_lower_barrier_on_the_curves_is": {"the hole's": "HSE06, DD-r²SCAN, HISS and r²SCAN"}, "the_electron's_capture_is": {"inverted": "HSE06, DD-r²SCAN, HISS and r²SCAN"}, "the_hole's_capture_is": {"inverted": "HSE06, DD-r²SCAN and HISS", "not inverted": "r²SCAN"}, "range_of_λ_among_the_hybrids_as_percent_of_its_mean": 8}, "atoms_in_HSE06": {"orbital_that_takes_the_carrier": "By Löwdin's projections at x = 0.5 and one k-point, which can make like atoms differ, it has 54% on N1 (mostly p), 19% on O1 (mostly p) and 7% on Zr1 (mostly d), and 1% on the half of the atoms that is furthest from the defect.", "bonds_and_near_distances_that_change_most_Å_from_+2_to_+1": ["Zr1–N1 2.650 → 2.274", "Zr1–O6 2.154 → 2.324", "O1–N1 1.353 → 1.505", "Zr2–O1 2.239 → 2.147", "Hf2–O5 2.121 → 2.206", "Zr2–N1 2.976 → 2.899"], "columns": "atom | place at x = 0, in Å from the defect's middle | move to x = 1, in Å | moments at x = 0 and 1, in μB | Bader charges likewise", "nearest_atoms": ["N1 | 0.00 0.00 0.00 | 0.13 0.06 -0.20 | 0.56 0.00 | -0.58 -1.02", "O1 | -1.30 -0.31 -0.18 | -0.03 0.01 -0.06 | 0.23 0.00 | -0.83 -0.96", "Hf2 | 1.41 -1.60 0.63 | -0.07 0.09 -0.01 | 0.04 0.00 | 2.75 2.75", "O2 | -0.21 -2.52 -0.70 | -0.03 -0.04 0.01 | 0.00 0.00 | -1.37 -1.37", "O3 | -0.79 0.33 2.49 | 0.01 -0.01 0.00 | 0.02 0.00 | -1.35 -1.36", "Zr1 | 1.05 1.33 -2.04 | -0.08 -0.09 0.09 | 0.05 0.00 | 2.72 2.72", "O4 | -0.20 2.60 -0.67 | -0.02 0.08 0.02 | 0.01 0.00 | -1.39 -1.39", "Zr2 | -1.52 -1.51 -2.06 | 0.02 0.02 0.03 | 0.01 0.00 | 2.73 2.74", "O5 | 2.59 -2.84 1.88 | 0.00 0.01 0.00 | 0.00 0.00 | -1.38 -1.39", "O6 | 2.60 2.26 -3.21 | 0.02 0.02 0.00 | 0.01 0.00 | -1.38 -1.38"]}, "curves_in_HSE06": {"columns": "x | Q in u½Å | the cell's energy in eV above its own minimum, of N_O(+2) | of N_O(+1). Brackets mark a point that the curve leaves out, as one charge's electrons are changing their state there or before it, and a dash one that wasn't obtained.", "points": ["-1.43 | -4.21 | 2.611 | 6.330", "-1.07 | -3.14 | 1.412 | 4.604", "-0.71 | -2.10 | 0.612 | 3.181", "-0.36 | -1.05 | 0.148 | 2.015", "0.00 | 0.00 | 0.000 | 1.118", "0.25 | 0.74 | 0.070 | 0.641", "0.50 | 1.47 | 0.274 | 0.293", "0.75 | 2.21 | 0.609 | 0.076", "1.00 | 2.95 | 1.066 | 0.000", "1.34 | 3.96 | (1.855) | 0.159", "1.95 | 5.75 | – | 1.438", "2.23 | 6.58 | – | 2.646"]}, "host_crystal": {"primitive_cell_Å": ["0.0000 5.0511 0.0000", "-0.0077 0.0000 5.0781", "5.2654 0.0000 -0.0080"], "supercell_matrix": [[-2, 1, -1], [1, -2, -1], [-1, -2, 1]], "nearest_image_Å": 12.5, "means_over_directions_in_r²SCAN": {"optical_permittivity": 4.88, "static_permittivity": 23.6, "mean_longitudinal_optical_phonon_meV": 83}, "masses_of_one_band_and_valley_in_HSE06": {"electron": {"density_of_states": 1.8, "harmonic_mean": 1.8}, "hole": {"density_of_states": 2.5, "harmonic_mean": 1.7}}}, "notes_on_the_results": {"notes_with_values_in_HSE06_unless_they_name_another_method": ["This N_O(+2) lies 0.17 eV above the lowest that was found at that charge, and so is metastable. The level between the two charges' lowest states is at 1.79 eV from the valence band's edge."]}, "run_times": ["HSE06 relaxation and search for lower electronic states in our DFT code, 4 runs (144 atoms): 27 to 37 s each on one H100.", "HSE06 in our DFT code: both charges' relaxations, the points of both curves, and the searches for lower electronic states (144 atoms): 223 s on one H100.", "HSE06 relaxation of the perfect supercell, and band edges in the primitive cell, in our DFT code (144 atoms): 24 s on one H200.", "HSE06 electron–phonon couplings with the band edges in our DFT code (144 atoms): 147 s on one H100.", "DD-r²SCAN in our DFT code: both charges' relaxations, the points of both curves, and the searches for lower electronic states (144 atoms): 266 s on one H100.", "DD-r²SCAN relaxation of the perfect supercell, and band edges in the primitive cell, in our DFT code (144 atoms): 24 s on one H200.", "HISS in our DFT code: both charges' relaxations, the points of both curves, and the searches for lower electronic states (144 atoms): 300 s on one H100.", "HISS relaxation of the perfect supercell, and band edges in the primitive cell, in our DFT code (144 atoms): 34 s on one H200.", "r²SCAN in our DFT code: both charges' relaxations, the points of both curves, and the searches for lower electronic states (144 atoms): 906 s on 32 vCPUs (AMD EPYC 9755).", "r²SCAN relaxation of the perfect supercell, and band edges in the primitive cell, in our DFT code (144 atoms): 17 s on 32 vCPUs (AMD EPYC)."]}